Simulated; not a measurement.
{"formula": "CsSnI3", "space_group": "Pnma", "property": "relaxed structure and ground state", "method": {"name": "rVV10", "program": "VASP 6.6.1", "in_general": "The crystal is relaxed with density functional theory in VASP, a plane-wave PAW code, using rVV10, a nonlocal van der Waals functional, with spin. DFT starts from a learned potential's guess (PET-MAD or PET-OMat) where that lies near the starting structure, and from the starting structure too where the guess goes far. A few collinear magnetic orders are tried wherever a moment survives, and the relaxation keeps the starting symmetry unless such an order lowers it. All this is at 0 K, for perfectly ordered crystals, without zero-point energy, spin–orbit coupling or a Hubbard U. VASP gives the energies, forces and stresses, and our own optimiser moves the atoms and the cell, with the stress corrected for the finite cutoff.", "caveats": ["Spin–orbit coupling, which is left out, may narrow this gap. In our tests on 207 iodides, pooled over methods from PBE and r²SCAN to hybrids and G₀W₀, it took 0.2 eV off the gap in the median, and up to 0.5.", "Two forms have this group. This is the black perovskite, and the yellow form is calculated apart."]}, "values": {"volume_Å3_per_atom": 46.33, "density_g_per_cm3": 4.53, "formation_energy_eV_per_atom": -0.973, "band_gap_eV": 0.99, "least_direct_gap_eV": 0.99, "magnetic_order": "none"}, "structure": {"cell": {"a": 9.053, "b": 12.443, "c": 8.226}, "sites": [["Cs", "4c", 0.0905, 0.25, 0.5401], ["Sn", "4a", 0, 0, 0], ["I", "4c", -0.0002, 0.25, 0.0811], ["I", "8d", 0.1893, 0.5382, 0.3227]], "relaxed_in": "rVV10", "starting_structure": "a calculated one from the Materials Project", "before_relaxation": {"space_group": "Pnma", "cell": {"a": 8.678, "b": 12.624, "c": 8.73}, "sites": [["Cs", "4c", 0.005, 0.25, 0.4906], ["Sn", "4a", 0, 0, 0], ["I", "4c", 0.0004, 0.25, 0.0198], ["I", "8d", 0.2024, 0.5083, 0.2972]]}}, "notes_on_the_results": {"notes": ["Relaxed CsSnI₃: space group Pnma, 20 atoms in the primitive cell, 46.33 Å³ per atom, 4.53 g/cm³", "Neighbours: Cs has 9 I at 3.83 to 4.52 Å. Sn has 6 I (2 at 3.18 and 4 at 3.20 Å) [SnI₆ octahedron, angles 86 to 94°]. I1 has 2 Sn at 3.18 Å (156° apart) and 3 Cs (1 at 3.84, 1 at 3.86 and 1 at 4.52 Å). I2 has 2 Sn at 3.20 Å (146° apart) and 3 Cs (1 at 3.83, 1 at 4.04 and 1 at 4.11 Å).", "DFT ends in this structure both from the starting structure and from a learned potential's guess.", "Formation energy: −0.973 eV per atom, from bcc Cs (space group Im-3m), grey Sn (space group Fd-3m) and solid I₂ (space group Cmce).", "Magnetism: no moments survive from a start with parallel spins.", "Band gap (rVV10): 0.99 eV, direct, at Γ. Spin–orbit coupling, which is left out, may narrow this gap. In our tests on 207 iodides, pooled over methods from PBE and r²SCAN to hybrids and G₀W₀, it took 0.2 eV off the gap in the median, and up to 0.5."]}, "run_times": {"this_calculation": ["VASP, rVV10 single point, 2 runs (20 atoms, 8 k-points, spin-polarised, light settings): 2.2 to 2.5 min each on 32 vCPUs.", "The learned potential PET-OMat, finite-difference Hessian to precondition DFT's relaxation, 3 runs (20 atoms): 9 to 12 s each on 4 vCPUs, summing to 33 s.", "VASP, rVV10 relaxation, 3 runs (20 atoms): from 7.6 min (24 k-points, 3 steps) to 19 min (8 k-points, 14 steps) on 32 vCPUs (AMD EPYC), summing to 41 min.", "VASP, rVV10 single point with band energies (20 atoms, 24 k-points, bands at 61 k-points): 10 min on 32 vCPUs (AMD EPYC).", "Together these used 30 vCPU-hours."]}}